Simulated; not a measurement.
{"fragment": "CH2C(CH2)C(CH2)CH2", "formula": "C6H8", "face": "RuAl(100)", "about": "Part of a network of reactions for the thermal atomic layer deposition of RuAl on itself. The slab was cut from the crystal at rev-vdW-DF2's lattice (a = 2.993 Å), and is 8.8 Å thick, with its lowest 57% of atoms held and Al outermost. In rev-vdW-DF2 it had the lowest surface energy of 8 endings of 5 low-index faces that aren't polar, each in its smallest cell, at chemical potentials midway between those of the film's equilibria with its two neighbouring solids. In rev-vdW-DF2's tests of this slab with Cl, CO and an adatom, a finer k-mesh than the energies' moved an energy of adsorption by up to 0.02 eV (0.9%), a wider cell (where the site was the same) by 0.02 eV (0.9%), and more held layers by 0.02 eV (1.2%), where the percentages are of those energies' mean size.", "method": "Plane-wave PAW DFT. rev-vdW-DF2 made the structures and vibrations, from starts that learned potentials proposed, and r²SCAN+rVV10, optB88-vdW and RPBE are single points on those structures. optB88-vdW is close kin to rev-vdW-DF2, so their agreement shows little, and RPBE has no dispersion, so it binds large fragments too weakly. A star marks what is adsorbed. Each fragment is alone in its cell on a clean face, where a film that grows is crowded and rough. Energies are electronic, with no zero-point energy unless they say so. The slab is Al48Ru36, with its lowest 48 atoms held, in a cell of 1.07 nm² by 25 Å, with a dipole correction. Its k-mesh is 2×2 shifted for structures and 3×3 for energies, which are extrapolated from a Gaussian smearing of 0.2 eV. Each energy had a search for lower electronic states. rev-vdW-DF2's also tested for a magnet, and the other methods have spin only where it found one. Free molecules and solids were relaxed in rev-vdW-DF2 too, in cells and meshes of their own, and each method has one cutoff for them and the slab. Atoms count as bonded within 1.22 times the sum of their covalent radii plus 0.1 Å, and hollows of different stacking aren't told apart. Wavenumbers are with the slab held still, so by the reduced mass the stretch of a bond to one of its atoms is too low, by up to about half where that atom is much the lighter.", "search": "The learned potential PET-MAD relaxed 112 starts, which were made by docking it at random sites. It then tried 96 changes to the lowest. Another learned potential relaxed 144 more starts. DFT relaxed 2 of the proposed structures.", "known_errors": ["Against 9 binding energies of H, O and small molecules on Ru, Rh and Ir, derived from measurements, the mean absolute error was 0.33 eV (29% of the mean size) in rev-vdW-DF2, 0.49 (43%) in r²SCAN+rVV10, 0.33 (29%) in optB88-vdW and 0.29 (25%) in RPBE. In rev-vdW-DF2, all of them were too strong. RPBE's error is mostly that of NH₃ and two alkanes, which it binds too weakly or not at all. In rev-vdW-DF2, 7 differences between them of over 0.2 eV (0.61 on average) were 25% off, and 100% had the right sign. So rev-vdW-DF2 missed our pass mark (0.2 eV and 25%, with differences under 50% off and 85% right in sign). Trends between faces are barely tested. No measured case had a halogen, a precursor or a large ligand, or was on Mo or a compound.", "A random 75 early fragments were searched again, about three times as hard and from another seed. In rev-vdW-DF2 that found a state over 0.1 eV lower (3% of a mean formation energy) in 6 of them, by at most 0.8 eV. The larger ones among them had had about 50 to 65 starts on PET-MAD, where later ones have 112."], "first_starts_that_became_something_else_on_PET-MAD": {"cyclo[C(CH2)2C(CH2)CH2]*": 4, "cyclo[C(C(CH2)2)CH2CH2]*": 2, "cyclo[C(CH2)C(CH2)CH2CH2]*": 2}, "formation_energy_eV": {"reaction": "6 CH4(g) → CH2C(CH2)C(CH2)CH2* + 8 H2(g)", "rev-vdW-DF2": 4.34, "r²SCAN+rVV10": 5.24, "optB88-vdW": 4.17, "RPBE": 6.16, "range": "1.99 eV, 40% of their mean size (1.07 eV without RPBE)", "signs": "agree"}, "in_rev-vdW-DF2": {"bonded": "C to 1 Al (×4)", "bonds_to_the_slab_Å": {"C1–Al(s)": [2.15], "C5–Al(s)": [2.15], "C9–Al(s)": [2.15], "C12–Al(s)": [2.15]}, "own_bonds_Å": {"C1–C4": 1.44, "C4–C5": 1.44, "C4–C8": 1.47, "C8–C9": 1.44, "C8–C12": 1.44}, "bader_charge_e": -1.98, "bader_charges_e": {"C1": -0.49, "C4": -0.03, "C5": -0.49, "C8": -0.03, "C9": -0.49, "C12": -0.49}, "work_function_eV": {"clean": 3.36, "with_it": 3.69}, "largest_move_of_a_slab_atom_Å": 0.19, "wavenumbers_cm-1": "118 125 130 230 304 307 327 377 445 454 459 471 617 640 667 692 698 749 776 795 818 899 955 995 1001 1009 1215 1272 1309 1313 1418 1441 1450 1459 2994 2996 2999 3000 3070 3071 3080 3080", "poses_and_their_eV_above_it_on_the_structures_mesh": [["C to 1 Al (×4)", 0.0], ["C to 1 Al (×6)", 0.49]], "structure_Å": "C1 0.00 0.00 2.32; H2 -0.85 0.63 2.63; H3 -0.09 -1.02 2.69; C4 1.29 0.63 2.43; C5 1.37 2.06 2.32; H6 0.47 2.60 2.63; H7 2.28 2.54 2.69; C8 2.51 -0.19 2.43; C9 2.42 -1.62 2.32; H10 3.33 -2.16 2.63; H11 1.51 -2.10 2.69; C12 3.80 0.44 2.32; H13 4.64 -0.19 2.63; H14 3.89 1.46 2.69; Al(s) -0.16 -0.18 0.19; Al(s) 1.47 2.27 0.19; Al(s) 2.32 -1.83 0.19; Al(s) 3.95 0.62 0.19"}, "run_times": ["a search for a fragment's poses with the learned potential PET-MAD (98 atoms): 723 s on 16 vCPUs (AMD EPYC).", "relaxations with a learned potential, and not DFT (98 atoms): 8 s on one shared H100.", "rev-vdW-DF2 relaxation of a slab, 3 runs (84 to 98 atoms): 28 to 67 s each on 16 vCPUs (AMD EPYC).", "rev-vdW-DF2 single point on a slab, with a search for lower electronic states, 3 runs (84 to 98 atoms): 19 to 299 s each on 16 vCPUs (AMD EPYC).", "r²SCAN+rVV10 single point on a slab, with a search for lower electronic states, 2 runs (84 to 98 atoms): 89 to 135 s each on 16 vCPUs (AMD EPYC).", "optB88-vdW single point on a slab, with a search for lower electronic states, 2 runs (84 to 98 atoms): 42 to 54 s each on 16 vCPUs (AMD EPYC).", "RPBE single point on a slab, with a search for lower electronic states, 2 runs (84 to 98 atoms): 21 to 43 s each on 16 vCPUs (AMD EPYC).", "rev-vdW-DF2 force constants of an adsorbate by finite differences in the DFT code, 3 runs (98 atoms): 456 to 543 s each on 16 vCPUs (AMD EPYC)."]}